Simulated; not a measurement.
{"formula": "CuInZrSe3", "space_group": "Cmcm", "property": "point defect", "of": {"defect": "Cu on Zr's site"}, "method": {"name": "DD-RSH-CAM supercell at one k-point, with the atoms held where r²SCAN left them after a search in PBEsol, and corrected for its size", "program": "VASP 6.6.1, with our DFT code for the band gap and the permittivities, and pydefect 0.10.1 for the correction"}, "notes": ["Charges from −1 to −3 were calculated, in a supercell of 60 atoms whose images lie 10.1 Å apart. There, at one mean-value k-point, away from Γ, VASP relaxed nine defect structures with PBEsol, and then, with r²SCAN, the best at each charge that the defect held. A relaxation stops, often at its first step in the second functional, once it is predicted to gain under 4 meV more in the first or 8 meV in the second, and that gain is counted. One that runs out of steps may have up to 50 meV left. The size correction (after Kumagai and Oba) uses a static permittivity of 40 to 75 by axis, from our DFT code's perturbation theory with r²SCAN. That functional gives this crystal a direct gap of only 0.44 eV, so the permittivity is a rough one, from a coarse k-mesh that avoids the points of high symmetry.", "Only the nearest neighbours are listed, so longer bonds may be left out.", "A shallow level's depth isn't the hybrid's own, since the model takes its mass and permittivity from the study in r²SCAN.", "The remaining notes are on the crystal's structure and ground state.", "r²SCAN puts Cu's and Ag's filled d levels too high, so such a compound's gap is typically 0.6 to 1.1 eV too narrow, and can close."], "caution": "Some of these results are doubtful; see the notes after them.", "values": {"host_band_gap_eV": 0.7, "stable_charges": [0, -1, -2, -3], "further_charges_may_be_stable": true, "transition_levels": [{"charges": "0/-1", "above_valence_band_eV": 0.0, "below_conduction_band_eV": 0.7, "kind": "shallow acceptor"}, {"charges": "-1/-2", "above_valence_band_eV": 0.0, "below_conduction_band_eV": 0.7, "kind": "shallow acceptor"}, {"charges": "-2/-3", "above_valence_band_eV": 0.0, "below_conduction_band_eV": 0.7, "kind": "shallow acceptor"}]}, "structure": {"cell": {"a": 3.845, "b": 14.425, "c": 10.137}, "sites": [["Cu", "4c", 0, 0.4647, 0.25], ["In", "4c", 0, 0.749, 0.25], ["Zr", "4a", 0, 0, 0], ["Se", "4c", 0, 0.0691, 0.25], ["Se", "8f", 0, 0.3716, 0.0532]], "relaxed_in": "r²SCAN", "starting_structure": "a calculated one from the Alexandria database"}, "ground_state": {"method": "r²SCAN", "program": "our DFT code", "energy_above_hull_meV_per_atom": 51, "magnetic_order": "none"}, "notes_on_the_results": {"notes": ["Those differ slightly, which adds to the error of any difference between the runs, and can by itself fail a check.", "VASP then ran DD-RSH-CAM on two of the defect's structures and on the perfect cell, with the atoms held. Those are the states that were stable in r²SCAN or might become so, with any other spin that lay lowest in PBEsol but that neither of the two could hold, and the hybrid hasn't tested any other charge. The valence-band top is the perfect cell's highest level, moved by r²SCAN's step from its k-point to the true top, and the gap of 0.7 eV is DD-RSH-CAM's by our DFT code. DD-RSH-CAM's share of exact exchange falls from 100% at short range to 7% at long range, which is the inverse of the crystal's electronic permittivity, and is half way between at 0.4 Å. Where a band edge is made of d levels whose shell isn't full, DD-RSH-CAM's gap can be far too wide: by 1 to 3 eV in the monoxides from MnO to NiO (Liu et al., 2020, J. Phys.: Condens. Matter 32, 015502). In our tests it is 0.7 eV too wide in TiO₂, whose shell is empty, and in LiCoO₂, whose cobalt has no moment, it is 6.5 eV where HSE06 gives 4.2. In our tests DD-RSH-CAM gives Cu₂O its measured gap, but makes those of CuCl, CuBr and CuI 0.5 to 0.8 eV too wide.", "As the Fermi level rises through the gap, the defect's charge goes from 0 to −1, then −2, then −3. (0/−1) is shallow: no supercell had that charge, and a hydrogen-like model with a calculated band mass of 0.28 free-electron masses binds it by under 0.01 eV. (−1/−2) is shallow: no deeper state of its hole was found, and a hydrogen-like model with a calculated band mass of 0.28 free-electron masses binds it by under 0.01 eV. (−2/−3) is shallow: no deeper state of its hole was found, and a hydrogen-like model with a calculated band mass of 0.28 free-electron masses binds it by under 0.01 eV. No positive state was found to be stable in the gap.", "Counting from the valence-band top, the study from r²SCAN's energies, in HSE06's gap of 0.8 eV, has (0/−1) shallow, under 0.01 eV from the valence-band top by a hydrogen-like model; (−1/−2) shallow, under 0.01 eV from the valence-band top by a hydrogen-like model; (−2/−3) shallow, under 0.01 eV from the valence-band top by a hydrogen-like model.", "At a charge of −3, it has 3 Se at 2.38 to 2.42 Å, 2 Cu at 2.55 to 3.18 Å and 1 Zr at 2.86 Å, where Zr had 6 Se at 2.72 Å and 4 Cu at 3.22 Å (of which 2 Cu are now 3.80 to 4.27 Å away and 3 Se are now 3.25 to 3.74 Å away), and lies 1.1 Å off the site.", "In DD-RSH-CAM some of the charge is in a band at a charge of −2, so that state is left out.", "Where Cu has a partly filled d or f shell, its levels are less sure, since its structures and spins come from semilocal functionals, and a hybrid too can misplace such a shell. No run was made at a charge of 0, so a deeper state there isn't ruled out. No run was made at a positive charge, since the search stops where PBEsol shows no level of the defect's own for more holes, so such a state isn't ruled out.", "These further numbers aren't settled. A state at a charge of −2 isn't counted, since some of the charge is in a band. If it is counted, then by DD-RSH-CAM's own states, at −2 and −3, (−2/−3) lies 0.08 eV inside the valence band. The energy of so spread a hole depends on the cell. At its one k-point, the perfect crystal's highest filled level lies 0.22 eV below the valence-band top, and the hole gains up to 0.12 eV by exchange with itself."], "on_the_method": {"known_error": "This sort of defect wasn't checked systematically, but donors' levels deeper than 0.1 eV were 0.4 eV from measured ones on average, and anion vacancies' 0.2 eV."}}, "run_times": {"this_property": ["Our DFT code, r²SCAN DFPT permittivity and Born charges with their ground state (12 atoms, 144 k-points, further k-points of its own for the field's response): 75 s on 16 vCPUs (AMD EPYC).", "Our DFT code, RPA@r²SCAN dielectric matrix at one q-point with its ground state (12 atoms, 3 k-points, 1,173 empty bands, 150 eV screening cutoff): 25 s on 16 vCPUs (AMD EPYC).", "Our DFT code, DD-RSH-CAM single point, 2 runs (12 atoms, 81 k-points): 1.9 to 3.2 min each on 16 vCPUs.", "Our DFT code, DD-RSH-CAM's screened stand-in single point with band energies (12 atoms, 81 k-points, bands at 4 k-points): 3.6 min on 16 vCPUs (AMD EPYC).", "Our DFT code, r²SCAN single point, 2 runs (12 atoms): 12 s (48 k-points) and 21 s (144 k-points) on 4 vCPUs (AMD EPYC).", "Our DFT code, HSE06 single point with band energies (12 atoms, 81 k-points, bands at 4 k-points): 4.2 min on 16 vCPUs (AMD EPYC).", "Our DFT code, HSE06 single point (12 atoms, 81 k-points): 1.8 min on 16 vCPUs (AMD EPYC).", "Our DFT code, r²SCAN single point with band energies (12 atoms, 80 k-points, bands at 4 k-points): 17 s on 4 vCPUs (AMD EPYC).", "Our DFT code, r²SCAN DFPT permittivity and Born charges with their ground state (12 atoms, 48 k-points): 4.4 min on 16 vCPUs (AMD EPYC).", "Our DFT code, r²SCAN DFPT Γ-point phonons with their ground state (12 atoms, 48 k-points): 22 min on 16 vCPUs (AMD EPYC).", "pydefect, finite-size charge corrections, 12 runs: 2 to 3 s each on 4 vCPUs (AMD EPYC), summing to 26 s.", "Its runs, timed or not, include those on the perfect crystal, and the semilocal search for the defect's structures."]}}